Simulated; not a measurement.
{"formula": "Nd4Ni3O8", "space_group": "I4/mmm", "property": "Bader charges", "method": {"name": "r²SCAN+U (U = 2.4 eV on Ni), with Bader's analysis of the density", "program": "our DFT code", "known_error": "In our tests on ten compounds of lanthanides with 4f in the core, our DFT code's charge on the lanthanide was 0.03 to 0.08 e higher than VASP's, and no other element's differed by more."}, "notes": ["Sites are numbered by element in the order of the structure's list, and are given only where an element's atoms differ by 0.05 e or more.", "A Bader charge is not an oxidation state: in a salt it's usually smaller, and in an alloy it also counts how the atoms share the space.", "Our own script averages the atoms' charges, and gives any maximum of the density on a bond between two like atoms of a non-metal or metalloid to those atoms.", "The remaining notes are on the crystal's structure and ground state.", "Nd is calculated as trivalent, with its 4f electrons held in the core, so their moment and levels are left out. Its PAW file is pslibrary's, regenerated with an added f projector that was set by agreement with VASP.", "In our tests on oxides, the gap in r²SCAN with a U missed measured ones by 0.5 eV on average, and was about as often too wide as too narrow.", "r²SCAN+U can choose the wrong magnetic order, or give one to a crystal that really has none."], "caution": "The crystal's structure or ground state is in some doubt; see the notes after the results.", "structure": {"cell": {"a": 3.981, "c": 25.025}, "sites": [["Nd", "4e", 0, 0, 0.2987], ["Nd", "4e", 0, 0, 0.4337], ["Ni", "2a", 0, 0, 0], ["Ni", "4e", 0, 0, 0.1192], ["O", "4c", 0, 0.5, 0], ["O", "4d", 0, 0.5, 0.25], ["O", "8g", 0, 0.5, 0.1255]], "relaxed_in": "r²SCAN+U (U = 2.4 eV on Ni)", "starting_structure": "a measured one from the Crystallography Open Database"}, "values": {"mean_charges_e": {"Nd": 2.15, "Ni": 0.8, "O": -1.37}, "charges_of_unlike_sites_e": {"Nd1": 2.18, "Nd2": 2.12, "Ni1": 0.87, "Ni2": 0.76}, "mean_basin_volumes_Å3": {"Nd": 15.9, "Ni": 12.0, "O": 12.3}}, "ground_state": {"method": "r²SCAN+U", "program": "our DFT code", "energy_above_hull_meV_per_atom": 134, "magnetic_order_without_4f_moments": "antiferromagnetic"}, "notes_on_the_results": {"notes": ["The remaining notes are on the crystal's structure and ground state.", "The lowest calculated mixture of competing phases rests on the fitted energy of Ni, with which that metal's compounds are usually off by 0.1 eV for each of its atoms, and seldom by over 0.3. Alloys and other metal-rich compounds of Ni are left out in r²SCAN+U, and one of them might lower the mixture."]}, "run_times": {"this_property": ["Our DFT code, r²SCAN+U single point with Bader charges (30 atoms, 100 k-points, spin-polarised): 55 s on 16 vCPUs (AMD EPYC)."]}}